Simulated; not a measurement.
{"formula": "Y4Mg3Ru", "space_group": "P4/mmm", "property": "magnetic ground state among collinear orders", "method": {"name": "r²SCAN", "program": "dft", "known_error": "On metals with no moment on V to Ni or in an f shell in our tests, it told rightly whether a magnet has a net moment or is an antiferromagnet in 4 of 7, gave moments to 7 of 18 that have no magnetic order, and made weak magnets' moments several times too large. Its competing phases and elements may have used any of our builds. Put on one zero, their energies agreed within 0.13 meV per atom in nine of ten, but about one magnetic run in fifty ended in another state."}, "notes": ["The moments are spins alone, and a site's is that within a sphere whose radius is about 0.4 of its atom's shortest bond.", "A label such as Y1 counts that element's sites, in the structure's order.", "The polarisation is averaged over about 0.1 eV."], "caution": "Some of these results are doubtful; see the notes after them.", "structure": {"cell": {"a": 3.537, "c": 16.414}, "sites": [["Y", "2g", 0, 0, 0.1312], ["Y", "2g", 0, 0, 0.4021], ["Mg", "1c", 0.5, 0.5, 0], ["Mg", "2h", 0.5, 0.5, 0.2621], ["Ru", "1d", 0.5, 0.5, 0.5]], "relaxed_in": "r²SCAN", "starting_structure": "a calculated one from the Alexandria database"}, "values": {"magnetic_order": "ferromagnetic", "kind_of_order_is_decided_in_this_method": false, "net_moment_μB_per_formula_unit": 0.3, "magnetisation_T": 0.017, "site_moments_μB": {"Y1": 0.08}, "spin_polarisation_at_fermi_level_percent": 12, "list_of_orders": [{"order": "parallel spins", "energy_meV_per_magnetic_atom": 0}, {"order": "no moments", "energy_meV_per_magnetic_atom": 2.9}]}, "ground_state": {"method": "r²SCAN", "program": "dft", "energy_above_hull_meV_per_atom": 21}, "notes_on_the_results": {"notes": ["By their coarse meshes of k-points, the list's energies can be several meV off.", "The magnetic order is undecided, since the lowest states are too close to rank with confidence. The values are for one of them. DFT often gives a metal weak moments that the real one lacks, so this one's may not be real.", "No state is clearly lower than this one, of those found from seven collinear starts. The list's distances and energies, per magnetic atom, are from rougher runs with fewer k-points, on the structure relaxed from parallel spins. With the full k-points, and relaxed only where that promised a gain, the best other state lies 1.3 meV per magnetic atom higher. One rougher run, whose opposed spins are slight within the atomic spheres, ended 0.1 meV per magnetic atom above parallel spins, and isn't counted among the other states. The atoms that count as magnetic here are half of the Y."]}}